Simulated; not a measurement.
{"formula": "Rb2WF7", "space_group": "C2/c", "property": "relaxed structure and formation energy", "method": {"name": "r²SCAN+U (U = 3 eV on W)", "program": "dft", "known_error": "On oxides and halides with a U in our tests, it missed measured formation enthalpies by 0.03 eV per atom and volumes by 1% on average. Its competing phases and elements may have used any of our builds. Put on one zero, their energies agreed within 0.13 meV per atom in nine of ten, but about one magnetic run in fifty ended in another state."}, "notes": ["The values with spin–orbit coupling rest on a further run, with no atom moved and the spins started along c. All the others leave it out.", "The hull is built from a list of measured and predicted phases of these elements, in the same method. Most of those were relaxed by a learned potential and then loosely by DFT, which in a few left the potential's cell as it was.", "The energies of the metals with a U, and of O₂, F₂ and Cl₂, each have a shift that is fitted to measured formation enthalpies.", "In our tests on fluorides of Cr and Co, the method favoured the metal's higher valence by about 0.2 eV per metal atom, which bears on the energy above the hull.", "A label such as F1 counts that element's sites, in the structure's order.", "The formation energy is relative to bcc Rb, W's fitted energy and F₂'s fitted energy.", "The formation energy isn't corrected for spin–orbit coupling.", "The gap in r²SCAN+U may be too narrow, but a U on Mo or W can also open a gap in a crystal that is really a metal.", "The magnetic orders were compared without spin–orbit coupling, which is strong on W, and can change which is lowest.", "r²SCAN+U can choose the wrong magnetic order, or give one to a crystal that really has none.", "A U can give moments to a compound with one d electron that really has none, as it does the metal SrVO₃, and VO₂, whose ions really pair."], "caution": "Some of these results are doubtful; see the notes after them.", "values": {"formation_energy_eV_per_atom": -2.99, "energy_above_hull_meV_per_atom": 18, "band_gap_eV": 2.16, "gap_is_direct": false, "least_direct_gap_eV": 2.17, "density_g_per_cm3": 4.77, "volume_Å3_per_atom": 16.99, "magnetic_order": "ferromagnetic", "kind_of_order_is_decided_in_this_method": false, "net_moment_μB_per_formula_unit": 1.0, "band_gap_with_spin_orbit_eV": 2.16, "dimensions_of_bonding": 3, "is_polar": false, "nearest_neighbours_Å": {"W–F": 1.92, "Rb–F": 2.73}, "neighbours": {"Rb": "10 F at 2.73 to 3.53 Å [2 more F at 3.79 to 3.91 Å]", "W": "7 F (2 at 1.92, 2 at 1.94 and 3 at 2.00 Å) [WF₇ pentagonal bipyramid]", "F1": "1 W at 2.00 Å and 2 Rb at 2.73 Å", "F2": "1 W at 2.00 Å and 3 Rb (1 at 2.86, 1 at 2.92 and 1 at 2.97 Å)", "F3": "1 W at 1.94 Å and 4 Rb at 2.91 to 3.53 Å", "F4": "1 W at 1.92 Å and 2 Rb at 2.85 and 2.89 Å"}, "shortest_distances_of_other_pairs_Å": {"Rb–W": 3.83}, "lowest_mixture_of_other_formulas": [{"formula": "Rb3WF8", "space_group": "P6_3mc", "share_of_atoms": 0.6, "formation_energy_eV_per_atom": -3.002, "structure_is_by_analogy": true}, {"formula": "RbWF6", "space_group": "P-1", "share_of_atoms": 0.4, "formation_energy_eV_per_atom": -2.958, "structure_is_by_analogy": true}], "energy_above_that_mixture_meV_per_atom": -5}, "structure": {"cell": {"a": 13.977, "b": 6.606, "c": 10.189, "beta": 133.74}, "sites": [["Rb", "8f", 0.1568, 0.1717, 0.2395], ["W", "4e", 0, 0.7037, 0.25], ["F", "4e", 0, 0.401, 0.25], ["F", "8f", 0.0809, 0.0513, 0.9091], ["F", "8f", 0.1002, 0.3003, 0.6821], ["F", "8f", 0.1556, 0.3823, 0.99]], "relaxed_in": "r²SCAN+U (U = 3 eV on W)", "before_relaxation": {"source": "a calculated one from the Alexandria database", "space_group": "C2/c", "cell": {"a": 14.068, "b": 6.89, "c": 10.275, "beta": 130.76}, "sites": [["Rb", "8f", 0.1548, 0.1498, 0.2389], ["W", "4e", 0, 0.687, 0.25], ["F", "4e", 0, 0.3905, 0.25], ["F", "8f", 0.0731, 0.0721, 0.903], ["F", "8f", 0.1185, 0.3099, 0.7081], ["F", "8f", 0.1372, 0.3979, 0.9876]]}}, "notes_on_the_results": {"notes": ["DFT reaches this structure both by itself and after a learned potential has taken the relaxation's first steps. No distortion of lower symmetry was looked for, except any that an order of spins or orbitals brings, so the crystal may be unstable against one.", "The lowest orders that were compared lie within 1 meV per magnetic atom of each other, so in this method the crystal would order only below about 10 K, if at all, unless other pairs of spins couple more strongly.", "The crystal lies 18 meV per atom above another structure of this formula, one built by analogy with a form of Rb₂TaF₇, in space group Pmmn. That structure has a formation energy of −3.007 eV per atom and 18.3 Å³ per atom, and is listed with 20 atoms in its primitive cell. On its own mesh of k-points, that structure's gap is 2.0 eV in r²SCAN+U (a full calculation may find another magnetic order, and a gap that differs by about 1 eV).", "The magnetic order is undecided, since the lowest states are too close to rank with confidence.", "The gap depends on the order: in r²SCAN+U and on the same k-points, another state, with opposed spins and no net moment, has a gap that is 0.05 eV wider.", "Occupations of the d shells' natural orbitals, out of 1 for each spin, with U = 3 eV on W: W, majority 0.98, 0.31, 0.29 × 2, 0.24 and minority 0.30, 0.28, 0.27, 0.22, 0.18.", "The electrons with a U may settle in several states, and this is the lowest that a search found in this cell.", "The band gap is indirect, from Γ to the zone-boundary point k = (1, 0, −1). Both edges of the gap belong to the majority spin. The least direct gap within one spin lies at the zone-boundary point k = (1, 0, −1). Here k is in the reciprocal axes of the conventional cell."]}, "run_times": {"relaxation_and_ground_state": ["The learned potential PET-MAD, first guess at the structure, which DFT may not use (20 atoms): 15 s on 4 vCPUs (AMD EPYC).", "r²SCAN+U single point, 11 runs (20 atoms): from 7 s (18 k-points, light settings) to 52 s (36 k-points, spin-polarised) on 4 vCPUs, summing to 6.5 min.", "r²SCAN+U single point, 11 runs (spin-polarised): from 6 s (20 atoms, 36 k-points) to 19 s (20 atoms, 108 k-points) on 16 vCPUs (AMD EPYC), summing to 2.1 min.", "r²SCAN+U search for the lowest filling of the orbitals, 3 runs (20 atoms, 12 k-points, spin-polarised, light settings): 27 s to 4.6 min each on 4 vCPUs (Intel Xeon), summing to 8.0 min.", "r²SCAN+U relaxation, 3 runs (20 atoms, spin-polarised): from 12 s (18 k-points, 2 steps) to 16 s (36 k-points, 8 steps) on 16 vCPUs, summing to 43 s.", "r²SCAN+U single point with band energies, 3 runs (20 atoms, spin-polarised): from 13 s (108 k-points, bands at 10 k-points) to 24 s (108 k-points, bands at 65 k-points) on 16 vCPUs (AMD EPYC), summing to 50 s.", "r²SCAN+U+SOC single point with band energies (20 atoms, 18 k-points, bands at 16 k-points): 25 s on 16 vCPUs (AMD EPYC).", "Together these used 2.1 vCPU-hours."]}}